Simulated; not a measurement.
{"formula": "KAuI3", "space_group": "P2_1/c", "property": "spin–orbit splittings at the band edges", "method": {"name": "r²SCAN with spin–orbit coupling", "program": "dft", "known_error": "In our tests on 11 semiconductors with no atom heavier than tellurium, r²SCAN's split-off energies were typically 5% under the measured ones (in Carrier and Wei, arXiv:cond-mat/0403409), while its gaps are usually too narrow, and its spin splittings have had only one test against measurement (Sakano et al., arXiv:1205.3005)."}, "notes": ["The bands, and so the gap, were made self-consistent with spin–orbit coupling, with no atom moved.", "The crystal has an inversion, which with time reversal keeps every level twofold, so no band's spins are split.", "Coordinates of k are in the reciprocal axes of the conventional cell.", "The remaining notes are on the crystal's structure and ground state.", "With spin–orbit coupling a gap in r²SCAN+rVV10 is usually too narrow, so it needn't be nearer the real one than the gap without."], "caution": "The crystal's structure or ground state is in some doubt; see the notes after the results.", "values": {"r²SCAN_gap_without_the_coupling_eV": 0.54, "r²SCAN_gap_with_the_coupling_eV": 0.41, "valence_top_at": "zone-boundary point k = (0.5, 0, 0)", "conduction_bottom_at": "zone-boundary point k = (0.5, 0, 0)", "valence_spin_splitting_meV": 0, "valence_spin_splitting_coefficient_α_eV_Å": 0, "conduction_spin_splitting_meV": 0, "conduction_spin_splitting_coefficient_α_eV_Å": 0}, "structure": {"cell": {"a": 7.21, "b": 9.223, "c": 13.243, "beta": 121}, "sites": [["K", "4e", 0.1865, 0.1176, 0.7482], ["Au", "2a", 0, 0, 0], ["Au", "2d", 0.5, 0, 0.5], ["I", "4e", 0.1655, 0.1628, 0.4658], ["I", "4e", 0.2641, 0.6555, 0.4644], ["I", "4e", 0.3422, 0.5067, 0.7652]], "relaxed_in": "r²SCAN+rVV10", "starting_structure": "a measured one from the Crystallography Open Database"}, "ground_state": {"method": "r²SCAN+rVV10", "program": "dft", "energy_above_hull_meV_per_atom": 0, "magnetic_order": "none"}, "notes_on_the_results": {"notes": ["Without the coupling, neither edge is a threefold level that lies clear of the other bands, so no split-off energy is given.", "The remaining notes are on the crystal's structure and ground state.", "The ground state's band edges weren't searched for again with spin–orbit coupling, so its gap with that may be too wide.", "In our tests on compounds of Rh, Ir, Pd, Pt or Au with oxygen or a halogen, so narrow a gap in r²SCAN+rVV10 was typically 45 to 65% narrower than HSE06's, which may itself be too wide."]}, "run_times": {"this_property": ["r²SCAN single point (20 atoms, 18 k-points): 29 s on 4 vCPUs (AMD EPYC).", "r²SCAN single point (20 atoms, 48 k-points): 19 s on 16 vCPUs (AMD EPYC).", "r²SCAN single point with band energies, 6 runs (20 atoms, 36 k-points): from 27 s (bands at 34 k-points) to 46 s (bands at 74 k-points) on 16 vCPUs (AMD EPYC), summing to 3.8 min.", "r²SCAN+SOC single point with band energies (20 atoms, 24 k-points, with a search for the band edges over many further k-points): 49 s on 16 vCPUs (AMD EPYC).", "Together these used 80 vCPU-minutes."]}}